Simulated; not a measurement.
{"formula": "Y4N2SeS2", "space_group": "C2/m", "property": "orbital make-up of the electronic states", "method": {"name": "r²SCAN, with Löwdin's projections of the states", "program": "our DFT code", "known_error": "In our tests on 61 crystals, our DFT code and VASP agreed within 0.05 eV on a centre and 1 point on a share nine times in ten, but another choice of orbitals often changes a share by 10 to 60% of itself, and typically moves a centre by 0.1 eV, or by 0.3 for an early metal's d and 0.7 for a metal's p."}, "notes": ["Our DFT code projects the states on free atoms' orbitals, made orthogonal by Löwdin's method, and our own script averages over energy, so counts and shares are approximate.", "A shell's centre is the mean energy of the middle 80% of its filled states, over all its element's atoms, and its marks are the means around their 10% and 90% points. Its count includes its share of the bonds, so a formally empty shell has one too.", "What a shell has below the lowest energy that is counted, as in the 2s bands of N, O and F, is left out, so its count can be short.", "Energies are from the valence-band top, and states are counted down to −12 eV. A shell may have gaps between its marks, so its centre is a mean and needn't be a level. Weight in a distant band can pull a mark far out, and the centre too.", "The shares of the highest filled and the lowest empty state are means over any states that are degenerate with them. Those within 0.3 eV can differ, since a flatter band nearby can outweigh that state.", "The rest of the states lies in shells that aren't named, such as most elements' outer s, or in no orbital, as between the atoms. Most metals' empty p shells aren't projected on, so their neighbours' counts and shares take in part of that weight.", "The d shell of Y is wide enough to take in part of the neighbours' states, so its weight in the filled states can be too high.", "These states are calculated without spin–orbit coupling, which would split Se 4p.", "The remaining notes are on the crystal's structure and ground state.", "The gap in r²SCAN is typically 20 to 30% too narrow, by our tests."], "structure": {"cell": {"a": 12.991, "b": 3.854, "c": 10.015, "beta": 128.26}, "sites": [["Y", "4i", 0.2411, 0, 0.3551], ["Y", "4i", 0.4378, 0, 0.1547], ["N", "4i", 0.3563, 0, 0.6364], ["Se", "2a", 0, 0, 0], ["S", "4i", 0.1746, 0, 0.7822]], "relaxed_in": "r²SCAN", "starting_structure": "a calculated one, made by putting other elements into a structure from the Materials Project or the Crystallography Open Database and relaxing it with the learned potential PET-OMat"}, "values": {"filled_shells": {"Y 4d": {"electrons_per_atom": 1.5, "centre_eV": -2.21, "lower_mark_eV": -4.7, "upper_mark_eV": -1.0}, "N 2p": {"electrons_per_atom": 4.1, "centre_eV": -1.35, "lower_mark_eV": -2.4, "upper_mark_eV": -0.7}, "Se 4p": {"electrons_per_atom": 4.7, "centre_eV": -2.75, "lower_mark_eV": -3.9, "upper_mark_eV": -1.1}, "S 3p": {"electrons_per_atom": 4.8, "centre_eV": -2.44, "lower_mark_eV": -3.6, "upper_mark_eV": -1.2}}, "shares_within_0.3_eV_of_the_valence_band_top_percent": {"N 2p": 57, "Se 4p": 24, "Y 4d": 9, "S 3p": 6, "the rest": 4}, "shares_within_0.3_eV_of_the_conduction_band_bottom_percent": {"Y 4d": 79, "S 3p": 10, "N 2p": 4, "Se 4p": 1, "the rest": 6}, "shares_of_the_highest_filled_state_percent": {"N 2p": 58, "Se 4p": 25, "S 3p": 7, "Y 4d": 7, "the rest": 3}, "shares_of_the_lowest_empty_state_percent": {"Y 4d": 77, "S 3p": 12, "N 2p": 6, "the rest": 5}}, "ground_state": {"method": "r²SCAN", "program": "our DFT code", "energy_above_hull_meV_per_atom": 19, "magnetic_order": "none"}, "run_times": {"this_property": ["Our DFT code, r²SCAN single point with density of states (9 atoms, 7×7×7 k-mesh, 15×15×15 k-mesh for the density of states): 40 s on 16 vCPUs (AMD EPYC)."]}}